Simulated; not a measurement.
{"film": "CuAl2", "face": "θ-CuAl₂(001)", "precursor": "Cu(hfac)2", "co_reactants": ["Al(CH3)3"], "abbreviations": {"Hhfac": "hexafluoroacetylacetone (enol), C5H2O2F6", "hfac": "hexafluoroacetylacetonate, C5HO2F6"}, "about": "A calculated cycle of thermal atomic layer deposition (ALD), in growth on one face of the film itself, so it says nothing of nucleation on another material. Its values are calculated, and use a measurement only where they say so. The precursor and the process may never have been tried, and volatility wasn't calculated. * marks an adsorbed species, (g) a gas and (s) a solid. Formulas show which atoms are joined, and no multiple bonds.", "caveat": "In rev-vdW-DF2's tests of this slab with Cl, CO and an adatom, a finer k-mesh than the energies' moved an energy of adsorption by up to 0.07 eV (5.8%), a wider cell (where the site was the same) by 0.02 eV (1.8%), and more held layers by 0.10 eV (8.0%), where the percentages are of those energies' mean size. The film is taken to be this form of the crystal, though it may grow in another, or be amorphous.", "series": ["Thermal ALD on θ-CuAl₂(001) with Al(CH3)3, in which the metal's precursor changes", "Thermal ALD on θ-CuAl₂(001) from Cu(hfac)2, in which the co-reactant changes", "Thermal ALD from Cu(hfac)2 and Al(CH3)3, in which the film or its face changes"], "conditions": "Cu(hfac)2 at 10 Pa for 2 s, then Al(CH3)3 at 100 Pa for 10 s, each followed by 5 s in vacuum. Single Al(CH3)3 units are in equilibrium with larger molecules, which are taken to land as such units with no barrier.", "method": {"slab": "The slab was cut from the crystal at rev-vdW-DF2's lattice (a = 6.044, c = 4.870 Å), and is 7.1 Å thick, with its lowest 55% of atoms held and Al outermost. In rev-vdW-DF2 it had the lowest surface energy of 29 endings of 9 low-index faces that aren't polar, each in its smallest cell, at chemical potentials midway between those of the film's equilibria with its two neighbouring solids.", "dft": "Plane-wave PAW DFT in our DFT code. Each adsorbed fragment and each step was calculated alone on a slab about 11 to 14 Å wide. Learned potentials proposed poses and paths, and rev-vdW-DF2 gave the structures and the adsorbates' harmonic vibrations. r²SCAN+rVV10, optB88-vdW and RPBE are single points on those. optB88-vdW is close kin to rev-vdW-DF2, so their agreement shows little. RPBE has no dispersion, and can leave a molecule unbound on those structures, which acts as a false barrier to its landing, so its kinetics means little for bulky precursors.", "network": "The steps were listed by rule: the loss of each ligand, the scissions of small fragments, chosen transfers of H and of ligands, and the ways to volatile products. A step outside that list may be faster. A metal complex or silane that any of our cycles doses is taken only in the pose in which it lands, even where a step makes it on the face. Some have a form that is lower by 0.2 to about 2 eV, so such a step can be far too slow. A larger ligand breaks down only by the one or two routes that a rough search with the learned potential PET-MAD found easiest, and takes H in one order. That choice matters: for one Ru precursor, adding other cycles' carbon fragments cut the growth 7 to 600 times, and the precursor's own deposition thousands of times. The co-reactant by itself runs on all this cycle's steps, which depend on the precursor's ligands, so its own deposit, and whether growth counts as self-limited, can differ greatly between cycles on one face.", "rates": "Harmonic transition-state theory, on the adsorbates' own modes less a saddle's lowest, with those under 50 cm⁻¹ raised to that, and ideal gases with their full entropy. There's no tunnelling, and equivalent paths count once. Diffusion and a molecule's landing in its adsorbed state are assumed to have no barrier. An atom joins or leaves a solid, with no barrier, as a bare adatom. On a flat face a lone one usually lies well above the solid, so the last ligand may leave more easily at a real step or island. A metal atom can also do so with one of the face's O, as at a kink, and in a further run with one halogen. Either can give etching, which may or may not be real. Where DFT's layers of a compound film's own elements, or of Al or Zn, gather into islands, atoms also pass straight between those and the solids, which can speed etching as well as growth, though a step's values are a lone adatom's. Other atoms first have to leave theirs.", "simulation": "Our own mean-field rate equations, with 15 sites a nm² and nothing fitted to measurements, ran from the clean face for up to 100 cycles. Residues can go on building up for thousands, so even a growth that isn't marked as still changing may later fall, or stop. By-products never return, one with a metal, Si or B but no C or H leaves no faster than its vapour pressure in that functional allows (where it isn't also a reactant, and the calculated solids and 100 Pa of O2 can make it up; RPBE's is often many powers of ten above the others', and can give false etching), and the face keeps its structure. In a cycle, residues stay on top and block the face, and a solid that their chemical potentials favour is only noted. The precursor was also run by itself, on the steps that all its cycles on this face share, and once more with its metal's carbides, nitrides, oxides and phosphides free to grow and one atomic layer of the film within reach. Any carbon of its own can also become graphite, with no barrier, in a third such run, and in no other. In those three its own O, and its N except on a nitride, are crowded as its other fragments are. No other solid has a surface of its own, so the model can miss the growth of an oxide that ends a real window. The cycles ended sooner only where they repeated exactly, or were very slow to integrate. Any others are marked as still changing if their deposit varied by over 5% plus 0.005 atoms a nm² in the last 30, unless they swing. A swing's mean can depend on the time steps. The metal and each calculated compound of the film's two elements can grow, with no barrier to nucleation or to mixing, though a bare metal atom reaches a compound only through its pure solid, and one atomic layer of the earlier film can react in each cycle, or in the whole of a reactant's run by itself. Many windows rest on that depth. Bare foreign adatoms that are under 1e-20 a site name no solid, unless the face also holds islands of them, or bare carbon chains.", "crowding": "A fragment's binding weakens as in DFT's layers of it, or of one with the same two or more atoms other than H, and steeply beyond the densest, which a small cell can make too sharp for a large ligand. Any other, and NH3, is raised by the layer's spreading pressure times its van der Waals footprint, and if it's volatile by at most its binding. Any attraction in DFT's layers is left out, unless single atoms gather into islands. A gas with a calculated vapour pressure counts as volatile above 1e-4 Pa, a sharp switch that can itself start or stop the growth. Only this cycle's own layers lend their curves, so another cycle on this face may crowd the same fragment differently. A molecule that may lie on top of the layer takes almost no room, so one that evaporates slowly can pile up past a layer. A metal complex's saddle is raised as its reactants are, and any other by the mean of its two sides. There are no hydrogen bonds between unlike species, so NH3 and H2O are hindered too much. In 5678 of our rev-vdW-DF2 calculations of a fragment or a saddle in a layer of another, made after this rule was chosen, the mean rise was 0.52 eV, and 0.80 eV by this rule, whose mean error was 0.50 eV (77% of the rises' mean size). 40% of those layers were of O, CO, Cl or F, and 75% on pure metals. A full layer can jam, since a step's products need their whole size in it, which can give a false lack of growth. Growth can be very sensitive to those sizes: making one residue 7% smaller cut one cycle's a hundredfold, and giving fragments that differ only in H their own sizes, in place of one, moved some onsets by over 200 K, in several functionals alike. The model also assumes that H crowds only H, that bare metal atoms crowd only each other, that a co-reactant's own O, N, halogen, Si, B, Al or Zn species crowd only each other (but for O beside a halide or oxide precursor), and that all the rest crowd each other. In DFT's layers those groups do crowd each other. The assumption stands in for a real layer's defects and for reactions on top of it, so the groups' amounts can add up to more than a real face holds. One further run has a single group. Where a layer was calculated in two cells, and its lone fragment binds more strongly in the wider one than in the narrower, that gain is left out, as is any smaller repulsion."}, "checks_against_measurements": ["This model missed our pass mark against published processes (70% of each outcome right, and temperatures within 50 K, better than guessing their median and 75% in order). So did an earlier version, whose cases guided its changes. It ran at its own doses, on flat faces, and is fitted to no case, but wasn't built blind to any. Growth counted, self-limited or not, at any temperature that the paper tried, unless one foreign solid stayed favoured. The figures are rev-vdW-DF2's. Its new cases are too few for a pass. Of 6 processes that grew the metal, it grew it in 3, but all of those are just old cases with one more dose. In 6 that grew an oxide or a nitride, it grew no metal, but nothing else either. For 7 precursors, its temperatures of decomposition were a mean 219 K from the published ones (42% of the absolute temperature; +162 K with its sign), or 120 K (23%; +40 K) if their carbon can become graphite, against 85 K for guessing their median. Many of the published ones are only upper bounds, and one is disputed. On the old cases, which are no test of the changes, it grew the metal in 19 of the 24 that did (RPBE in 4, and rev-vdW-DF2 in 2 if every adsorbate crowds every other), and wrongly in 3 of the 11 that didn't. It was off by 78 K (16%; +58 K) in 18 lowest reported temperatures of growth, against 47 K for guessing, and by 267 K (50%; +255 K) in 8 of decomposition, or 126 K (24%; +37 K) with graphite, against 86 K. Temperatures outside 50 to 650 °C count as those ends, and without graphite 9 of the 15 precursors didn't decompose below 650 °C. Most of the processes that grew the metal burn the ligands of Ru, Rh or Ir, and none confirms the model's growth from a chloride, or of a silicide or an aluminide.", "Against the tabulated enthalpies of 26 whole reactions of 12 precursors (halides, carbonyls and RuO₄), for each molecule of precursor, the mean absolute error was 1.57 eV (47% of the mean size) in rev-vdW-DF2, 1.59 (47%) in r²SCAN+rVV10, 1.94 (57%) in optB88-vdW and 1.76 (52%) in RPBE. Every one was too far uphill in every method, so the methods' spread doesn't show this error. VASP repeated three of them in all but RPBE, and was a further 0.05 to 0.36 eV uphill (2% to 13% of the error). In rev-vdW-DF2, 93 differences between them of over 0.3 eV (5.1 on average) were 15% off, and 95% had the right sign. So rev-vdW-DF2 missed our pass mark (0.5 eV and 15%). For 3 that burn two precursors' ligands, the mean absolute error was 5.53 eV (8.9% of the mean size) in rev-vdW-DF2, 4.46 (7.1%) in r²SCAN+rVV10, 5.67 (9.1%) in optB88-vdW and 4.88 (7.8%) in RPBE. So rev-vdW-DF2 missed our pass mark (the same).", "Against 15 barriers of small molecules on Ru, Rh, Ir and NiAl, derived from measurements (three are those of functionals that match molecular beams, one of them RPBE), the mean absolute error was 0.41 eV (46% of the mean size) in rev-vdW-DF2, 0.50 (55%) in r²SCAN+rVV10, 0.35 (39%) in optB88-vdW and 0.16 (18%) in RPBE. On average rev-vdW-DF2 put the 7 from the gas 0.56 eV (77%) too low, the 5 splittings on the surface 0.29 eV (31%) too low and the 3 recombinations 0.28 eV (22%) too high. In rev-vdW-DF2, 29 differences between them of over 0.2 eV (0.87 on average) were 58% off, and 86% had the right sign. So rev-vdW-DF2 missed our pass mark (0.2 eV and 25%, with differences under 50% off and 85% right in sign). RPBE met it. Trends between faces are barely tested. No measured case had a halogen, a precursor or a large ligand, or was on Mo or a silicide.", "Against 9 binding energies of H, O and small molecules on Ru, Rh and Ir, derived from measurements, the mean absolute error was 0.33 eV (29% of the mean size) in rev-vdW-DF2, 0.49 (43%) in r²SCAN+rVV10, 0.33 (29%) in optB88-vdW and 0.29 (25%) in RPBE. In rev-vdW-DF2, all of them were too strong. RPBE's error is mostly that of NH₃ and two alkanes, which it binds too weakly or not at all. In rev-vdW-DF2, 7 differences between them of over 0.2 eV (0.61 on average) were 25% off, and 100% had the right sign. So rev-vdW-DF2 missed our pass mark (0.2 eV and 25%, with differences under 50% off and 85% right in sign). Trends between faces are barely tested. No measured case had a halogen, a precursor or a large ligand, or was on Mo or a compound."], "this_network": {"fragments": 79, "steps": {"with a saddle": 106, "with an estimated top": 1, "dropped, since a fragment of theirs falls apart by itself": 2}, "layers": 15}, "how_steps_are_given": "Each functional's list is the reaction energy and the barrier (electronic, in eV), and log10 of the rate constant per second at 200, 300 and 400 °C. All are for the bare face, and count from reactants that lie apart, so crowding changes them. A rate is the constant times each reactant's coverage, and a landing's is for one site at its dose's pressure. The bonds and the prefactor are rev-vdW-DF2's, and the prefactor goes with the electronic barrier at 300 °C. The lists of fastest steps rank only scissions, chosen transfers and desorption, and not additions or most other reverse steps, which may be faster.", "cycle": {"simulation": "rev-vdW-DF2's at 400 °C", "outcome": "the cycles deposit an excess of the co-reactant's metal, with solid C favoured; the co-reactant by itself, from the clean face, goes on depositing its own metal", "route": "A closed route for one unit of film, which doesn't run at any useful rate. It's pieced together from the commonest steps in any of that simulation's cycles, with a preference for taking up a co-reactant and for ordinary by-products.", "net": {"reaction": "Cu(hfac)2(g) + 8/3 Al(CH3)3(g) → CuAl2(s) + 2/3 Al(hfac)(CH3)2(g) + 4/3 CF2CCHCCF(g) + 8/3 CO(g) + 4 CH4(g) + 4 HF(g)", "electronic energy, and free energy at 200, 300 and 400 °C with each gas at 1 bar, in eV": {"rev-vdW-DF2": [3.91, -2.51, -3.77, -5.01], "r²SCAN+rVV10": [5.1, -1.33, -2.58, -3.82], "optB88-vdW": [4.14, -2.29, -3.54, -4.78], "RPBE": [2.54, -3.89, -5.14, -6.38]}, "agreement": "The functionals agree on the sign at 300 °C, where they differ by up to 2.56 eV, or 68% of its mean size.", "by_other_methods": {"about": "Enthalpy at 298 K, partly from measurement. The gases and the solid's free atoms are in each method, in Gaussians, with rev-vdW-DF2's vibrations. The atoms condense by their elements' measured enthalpies of sublimation (CRC Handbook, 2000), and a compound forms from its elements in rev-vdW-DF2. It has no spin–orbit coupling, whose lowering of a heavy atom would put deposition further downhill. No rate or simulation uses it. Against the tabulated enthalpies of 12 reductions of gaseous halides and oxides by H₂, the mean absolute error was 0.46 eV (20% of the mean size) in ωB97M-V, 0.55 (23%) in ωB97M(2) and 0.35 (15%) in CCSD(T). So ωB97M-V missed our pass mark (0.5 eV and 15%). On the 26 reactions by which the slabs' methods were checked, the mean absolute error was 0.72 eV (21% of the mean size) in ωB97M-V, 0.85 (25%) in ωB97M(2) and 0.32 (9.4%) in CCSD(T). On the 3 that burn ligands, the mean absolute error was 1.68 eV (2.7% of the mean size) in ωB97M-V, 1.68 (2.7%) in ωB97M(2) and 0.32 (2.1%) in CCSD(T) (on the 1 that gave a value). No scored case had Rh or Ir.", "enthalpy_at_25_°C_eV": {"ωB97M-V": 3.63, "ωB97M(2)": 3.2}}}, "doses": [{"dose": "Cu(hfac)2", "sum": "2/3 Al(s) + Cu(hfac)2(g) + 4/9 Al* → 1/9 Cu9Al4(s) + 2/3 Al(hfac)* + 4/3 CF2CCHCCF(g) + 4 F* + 8/3 O*", "steps": [{"step": "Cu(hfac)2(g) → Cu(hfac)2*", "rev-vdW-DF2": [-6.16, 0.0, 3.6, 3.5, 3.5], "r²SCAN+rVV10": [-6.5, 0.0, 3.6, 3.5, 3.5], "optB88-vdW": [-6.59, 0.0, 3.6, 3.5, 3.5], "RPBE": [-3.28, 0.0, 3.6, 3.5, 3.5]}, {"step": "Cu(hfac)2* → Cu(hfac)* + hfac*, with no saddle by assumption", "note": "Many starts of Cu(hfac)2* fell apart as they relaxed on the learned potential PET-MAD, so the simulation lets it split and rejoin with no saddle, beside any path that has one. DFT didn't test that.", "reaction_energy_eV": {"rev-vdW-DF2": -1.25, "r²SCAN+rVV10": -0.97, "optB88-vdW": -1.3, "RPBE": -1.08}}, {"step": "Cu(hfac)* → Cu* + hfac*", "rev-vdW-DF2": [-0.27, 0.31, 8.9, 9.4, 9.8], "r²SCAN+rVV10": [-0.16, 0.53, 6.6, 7.5, 8.2], "optB88-vdW": [-0.4, 0.19, 10.2, 10.5, 10.7], "RPBE": [-0.18, 8.4, 9.0, 9.4], "bonds_at_the_saddle": "Cu–F 2.71 Å", "log10_prefactor": 12.2}, {"step": "hfac* → CF3CCHC(CF3)O* + O*", "times": "4/3", "rev-vdW-DF2": [-1.23, 0.22, 10.9, 11.3, 11.6], "r²SCAN+rVV10": [-1.44, 0.23, 10.7, 11.1, 11.5], "optB88-vdW": [-1.3, 0.18, 11.3, 11.6, 11.9], "RPBE": [-1.35, 0.21, 11.0, 11.4, 11.6], "bonds_at_the_saddle": "C–O 1.89 Å", "log10_prefactor": 13.2}, {"step": "CF3CCHC(CF3)O* → CF3CCHC(CF2)O* + F*", "times": "4/3", "rev-vdW-DF2": [-1.98, 0.35, 9.9, 10.5, 10.9], "r²SCAN+rVV10": [-1.88, 0.46, 8.7, 9.5, 10.1], "optB88-vdW": [-2.04, 0.4, 9.4, 10.1, 10.6], "RPBE": [-1.84, 0.37, 9.7, 10.3, 10.8], "bonds_at_the_saddle": "C–F 1.59 Å", "log10_prefactor": 13.6}, {"step": "CF3CCHC(CF2)O* → CF2CCHC(CF2)O* + F*", "times": "4/3", "rev-vdW-DF2": [-1.28, 0.3, 9.0, 9.6, 10.0], "r²SCAN+rVV10": [-1.03, 0.32, 8.8, 9.4, 9.9], "optB88-vdW": [-1.44, 0.28, 9.3, 9.8, 10.2], "RPBE": [-1.37, 0.33, 8.8, 9.4, 9.8], "bonds_at_the_saddle": "C–F 1.58 Å", "log10_prefactor": 12.3}, {"step": "CF2CCHC(CF2)O* → CFCCHC(CF2)O* + F*", "times": "4/3", "rev-vdW-DF2": [-1.93, 0.13, 11.1, 11.4, 11.5], "r²SCAN+rVV10": [-2.09, 0.16, 10.9, 11.1, 11.3], "optB88-vdW": [-2.04, 0.12, 11.2, 11.4, 11.6], "RPBE": [-1.94, 0.17, 10.7, 11.0, 11.3], "bonds_at_the_saddle": "C–F 1.56 Å", "log10_prefactor": 12.5}, {"step": "CFCCHC(CF2)O* → CF2CCHCCF* + O*", "times": "4/3", "rev-vdW-DF2": [-1.12, 1.16, 2.0, 4.1, 5.6], "r²SCAN+rVV10": [-1.19, 1.08, 2.9, 4.8, 6.2], "optB88-vdW": [-1.22, 1.09, 2.9, 4.8, 6.2], "RPBE": [-1.14, 1.11, 2.6, 4.6, 6.0], "bonds_at_the_saddle": "O–C 1.96 Å", "log10_prefactor": 14.4}, {"step": "CF2CCHCCF* → CF2CCHCCF(g)", "times": "4/3", "rev-vdW-DF2": [4.5, 4.5, -27.7, -19.4, -13.6], "r²SCAN+rVV10": [4.76, 4.76, -30.6, -21.7, -15.6], "optB88-vdW": [4.67, 4.67, -29.6, -20.9, -14.9], "RPBE": [3.32, 3.32, -15.2, -9.0, -4.7], "log10_prefactor": 20.2}, {"step": "Al(s) → Al*", "times": "2/3", "reaction_energy_eV": {"rev-vdW-DF2": 0.06, "r²SCAN+rVV10": 0.16, "optB88-vdW": 0.0, "RPBE": 0.04}}, {"step": "Al* + hfac* → Al(hfac)*", "times": "2/3", "rev-vdW-DF2": [0.67, 0.75, 4.9, 6.4, 7.5], "r²SCAN+rVV10": [0.45, 0.75, 4.9, 6.4, 7.5], "optB88-vdW": [0.78, 0.83, 4.1, 5.7, 6.9], "RPBE": [0.7, 0.77, 4.8, 6.3, 7.3], "bonds_at_the_saddle": "Al–O 2.70 Å", "log10_prefactor": 13.0}, {"step": "Cu* → Cu(s)", "reaction_energy_eV": {"rev-vdW-DF2": -0.4, "r²SCAN+rVV10": -0.4, "RPBE": -0.32}}, {"step": "4 Cu(s) + Al* → Cu4Al(s)", "times": "1/4", "reaction_energy_eV": {"rev-vdW-DF2": -0.63, "r²SCAN+rVV10": -0.77, "optB88-vdW": -0.58, "RPBE": -0.64}}, {"step": "9/7 Cu4Al(s) + Al* → 4/7 Cu9Al4(s)", "times": "0.1944", "reaction_energy_eV": {"rev-vdW-DF2": -0.9, "r²SCAN+rVV10": -1.09, "optB88-vdW": -0.78, "RPBE": -0.82}}]}, {"dose": "Al(CH3)3", "sum": "1/9 Cu9Al4(s) + 2/3 Al(hfac)* + 8/3 Al(CH3)3(g) + 4 F* + 8/3 O* → CuAl2(s) + 2/3 Al(s) + 2/3 Al(hfac)(CH3)2(g) + 4/9 Al* + 8/3 CO(g) + 4 CH4(g) + 4 HF(g)", "steps": [{"step": "Al(CH3)3(g) → Al(CH3)3*", "times": "8/3", "rev-vdW-DF2": [-0.98, 0.0, 5.0, 4.9, 4.9], "r²SCAN+rVV10": [-1.14, 0.0, 5.0, 4.9, 4.9], "optB88-vdW": [-1.03, 0.0, 5.0, 4.9, 4.9], "RPBE": [-0.21, 0.0, 2.3, 2.1, 2.0]}, {"step": "Al(CH3)3* → Al(CH3)2* + CH3*", "times": "8/3", "rev-vdW-DF2": [-0.06, 0.16, 9.7, 10.0, 10.2], "r²SCAN+rVV10": [-0.05, 0.1, 10.4, 10.6, 10.7], "optB88-vdW": [-0.02, 0.23, 9.0, 9.4, 9.7], "RPBE": [-0.09, 0.29, 8.4, 8.9, 9.3], "bonds_at_the_saddle": "Al–C 2.66 Å", "log10_prefactor": 11.5}, {"step": "Al(CH3)2* → Al(CH3)* + CH3*", "times": "8/3", "rev-vdW-DF2": [-0.16, 0.08, 12.0, 12.1, 12.2], "r²SCAN+rVV10": [-0.07, 0.15, 11.3, 11.6, 11.8], "optB88-vdW": [-0.19, 0.06, 12.2, 12.3, 12.4], "RPBE": [-0.34, 0.05, 12.3, 12.4, 12.5], "bonds_at_the_saddle": "Al–C 2.68 Å", "log10_prefactor": 12.8}, {"step": "Al(hfac)* + CH3* → Al(hfac)(CH3)*", "times": "2/3", "rev-vdW-DF2": [-0.93, 5.8, 6.9, 7.6], "r²SCAN+rVV10": [-0.92, 0.46, 7.2, 8.0, 8.6], "optB88-vdW": [-1.05, 0.61, 5.5, 6.6, 7.4], "RPBE": [-0.88, 0.56, 6.1, 7.1, 7.8], "bonds_at_the_saddle": "Al–C 2.51 Å", "log10_prefactor": 12.0}, {"step": "Al(hfac)(CH3)* + CH3* → Al(hfac)(CH3)2*", "times": "2/3", "rev-vdW-DF2": [0.25, 0.74, 3.1, 4.6, 5.6], "r²SCAN+rVV10": [0.23, 0.53, 5.4, 6.4, 7.2], "optB88-vdW": [0.3, 0.86, 1.9, 3.6, 4.7], "RPBE": [0.34, 1.0, 0.4, 2.3, 3.7], "bonds_at_the_saddle": "Al–C 2.74 Å", "log10_prefactor": 11.1}, {"step": "Al(hfac)(CH3)2* → Al(hfac)(CH3)2(g)", "times": "2/3", "rev-vdW-DF2": [2.5, 2.5, -6.1, -1.5, 1.7], "r²SCAN+rVV10": [2.61, 2.61, -7.3, -2.5, 0.8], "optB88-vdW": [2.75, 2.75, -8.8, -3.8, -0.2], "RPBE": [0.61, 0.61, 13.0, 13.1, 13.1], "log10_prefactor": 20.4}, {"step": "CH3* → CH2* + H*", "times": "8/3", "rev-vdW-DF2": [-0.02, 1.47, -2.2, 0.3, 2.0], "r²SCAN+rVV10": [-0.15, 1.42, -1.6, 0.7, 2.4], "optB88-vdW": [-0.06, 1.52, -2.7, -0.1, 1.7], "RPBE": [0.11, 1.64, -4.0, -1.2, 0.8], "bonds_at_the_saddle": "C–H 1.74 Å", "log10_prefactor": 13.2}, {"step": "CH2* → CH* + H*", "times": "8/3", "rev-vdW-DF2": [0.39, 1.38, 0.3, 2.6, 4.2], "r²SCAN+rVV10": [0.57, 1.6, -2.0, 0.7, 2.6], "optB88-vdW": [0.3, 1.38, 0.3, 2.6, 4.2], "RPBE": [0.38, 1.42, -0.2, 2.2, 3.9], "bonds_at_the_saddle": "C–H 1.60 Å", "log10_prefactor": 14.7}, {"step": "F* + H* → HF*", "times": "4", "rev-vdW-DF2": [1.64, 1.66, -4.9, -1.6, 0.7], "r²SCAN+rVV10": [1.6, 1.64, -4.7, -1.5, 0.8], "optB88-vdW": [1.82, 1.84, -6.8, -3.2, -0.7], "RPBE": [1.59, 1.6, -4.2, -1.1, 1.1], "bonds_at_the_saddle": "F–H 0.95 Å", "log10_prefactor": 13.0}, {"step": "HF* → HF(g)", "times": "4", "rev-vdW-DF2": [0.2, 0.2, 12.2, 12.5, 12.7], "r²SCAN+rVV10": [0.25, 0.25, 11.6, 12.0, 12.3], "optB88-vdW": [0.2, 0.2, 12.2, 12.5, 12.7], "RPBE": [0.0, 0.0, 13.0, 13.1, 13.1], "log10_prefactor": 14.3}, {"step": "Al(CH3)* + H* → Al* + CH4*", "times": "4", "rev-vdW-DF2": [-0.4, 1.43, -3.0, -0.4, 1.5], "r²SCAN+rVV10": [-0.33, 1.56, -4.5, -1.6, 0.5], "optB88-vdW": [1.45, -3.3, -0.6, 1.3], "RPBE": [-0.51, 1.43, -3.1, -0.4, 1.4], "bonds_at_the_saddle": "Al–C 2.23 Å, C–H 1.48 Å", "log10_prefactor": 12.2}, {"step": "1/5 Cu9Al4(s) + Al* → 9/5 CuAl(s)", "times": "5/9", "reaction_energy_eV": {"rev-vdW-DF2": -0.31, "r²SCAN+rVV10": -0.42, "optB88-vdW": -0.28, "RPBE": -0.26}}, {"step": "CuAl(s) + Al* → CuAl2(s)", "reaction_energy_eV": {"rev-vdW-DF2": -0.12, "r²SCAN+rVV10": -0.16, "optB88-vdW": -0.06, "RPBE": -0.08}}, {"step": "Al* + CH3* → Al(CH3)*", "times": "4/3", "rev-vdW-DF2": [0.18, 0.5, 7.0, 7.9, 8.6], "r²SCAN+rVV10": [0.04, 0.48, 7.3, 8.1, 8.7], "optB88-vdW": [0.23, 0.55, 6.5, 7.5, 8.2], "RPBE": [0.16, 0.61, 5.9, 7.0, 7.7], "bonds_at_the_saddle": "Al–C 2.38 Å", "log10_prefactor": 12.3}, {"step": "CH4* → CH4(g)", "times": "4", "rev-vdW-DF2": [0.12, 0.12, 11.3, 11.4, 11.4], "r²SCAN+rVV10": [0.12, 0.12, 11.3, 11.4, 11.4], "optB88-vdW": [0.15, 0.15, 11.0, 11.1, 11.1], "RPBE": [-0.05, 0.0, 13.0, 12.8, 12.6], "log10_prefactor": 12.4}, {"step": "Al* → Al(s)", "times": "2/3", "reaction_energy_eV": {"rev-vdW-DF2": -0.06, "r²SCAN+rVV10": -0.16, "optB88-vdW": 0.0, "RPBE": -0.04}}, {"step": "CHCC* → CCC* + H*", "times": "8/3", "rev-vdW-DF2": [0.94, 1.96, -5.8, -2.4, -0.1], "r²SCAN+rVV10": [1.07, 2.03, -6.6, -3.1, -0.6], "optB88-vdW": [0.85, 2.05, -6.7, -3.2, -0.7], "RPBE": [0.96, 2.07, -6.9, -3.4, -0.8], "bonds_at_the_saddle": "C–H 1.67 Å", "log10_prefactor": 14.8}, {"step": "CCC* → C2* + C*", "times": "8/3", "rev-vdW-DF2": [0.06, 1.35, -0.6, 1.8, 3.5], "r²SCAN+rVV10": [0.17, 1.43, -1.4, 1.2, 3.0], "optB88-vdW": [0.09, 1.43, -1.4, 1.2, 3.0], "RPBE": [0.15, 1.42, -1.3, 1.3, 3.0], "bonds_at_the_saddle": "C–C 1.97 Å", "log10_prefactor": 13.7}, {"step": "C2* + CH* → CHCC*", "times": "8/3", "rev-vdW-DF2": [0.11, 1.4, -1.7, 0.9, 2.8], "r²SCAN+rVV10": [0.08, 1.34, -1.1, 1.4, 3.2], "optB88-vdW": [0.11, 1.47, -2.4, 0.3, 2.2], "RPBE": [-0.03, 1.47, -2.4, 0.3, 2.2], "bonds_at_the_saddle": "C–C 2.05 Å", "log10_prefactor": 13.2}, {"step": "C* + O* → CO*", "times": "8/3", "rev-vdW-DF2": [2.1, 2.48, -13.2, -8.5, -5.3], "r²SCAN+rVV10": [2.29, 2.44, -12.7, -8.1, -5.0], "optB88-vdW": [2.22, 2.59, -14.3, -9.5, -6.1], "RPBE": [2.15, 2.65, -14.9, -10.0, -6.5], "bonds_at_the_saddle": "C–O 1.87 Å", "log10_prefactor": 13.3}, {"step": "CO* → CO(g)", "times": "8/3", "rev-vdW-DF2": [0.82, 0.82, 8.5, 10.0, 10.9], "r²SCAN+rVV10": [0.8, 0.8, 8.7, 10.1, 11.1], "optB88-vdW": [0.87, 0.87, 7.9, 9.5, 10.5], "RPBE": [0.22, 0.22, 13.0, 13.1, 13.1], "log10_prefactor": 17.1}]}]}, "competing_reactions": {"fastest_steps_of_each_reactant_and_ligand": {"Cu(hfac)2*": [{"step": "Cu(hfac)2* → Cu(hfac)* + hfac*, with no saddle by assumption", "values": "as above"}, {"step": "Cu(hfac)2* → Cu(hfac)* + hfac*", "rev-vdW-DF2": [-1.25, 8.5, 9.1, 9.6], "r²SCAN+rVV10": [-0.97, 0.54, 6.5, 7.5, 8.2], "optB88-vdW": [-1.3, 0.29, 9.2, 9.7, 10.1], "RPBE": [-1.08, 0.29, 9.2, 9.7, 10.1], "bonds_at_the_saddle": "Cu–O 2.83 Å", "log10_prefactor": 12.2}, {"step": "Cu(hfac)2* + H* → Cu(hfac)* + Hhfac*", "rev-vdW-DF2": [-0.64, 1.21, 0.0, 2.2, 3.8], "r²SCAN+rVV10": [-0.55, 1.15, 0.6, 2.7, 4.2], "optB88-vdW": [-0.54, 1.36, -1.6, 0.8, 2.6], "RPBE": [-0.51, 1.25, -0.4, 1.8, 3.4], "bonds_at_the_saddle": "Cu–O 2.63 Å, O–H 1.22 Å", "log10_prefactor": 12.8}, {"step": "Cu(hfac)2* → Cu(hfac)2(g)", "rev-vdW-DF2": [6.16, 6.16, -45.8, -34.4, -26.3], "r²SCAN+rVV10": [6.5, 6.5, -49.5, -37.4, -28.9], "optB88-vdW": [6.59, 6.59, -50.5, -38.2, -29.6], "RPBE": [3.28, 3.28, -15.1, -9.0, -4.8], "log10_prefactor": 19.8}], "Al(CH3)3*": [{"step": "Al(CH3)3* → Al(CH3)2* + CH3*", "values": "as above"}, {"step": "Al(CH3)3* → Al(CH3)3(g)", "rev-vdW-DF2": [0.98, 0.98, 7.4, 9.1, 10.2], "r²SCAN+rVV10": [1.14, 1.14, 5.8, 7.7, 9.1], "optB88-vdW": [1.03, 1.03, 6.9, 8.7, 9.9], "RPBE": [0.21, 0.21, 13.0, 13.1, 13.1], "log10_prefactor": 17.7}], "hfac*": [{"step": "hfac* → CF3CCHC(CF3)O* + O*", "values": "as above"}, {"step": "hfac* → CF2C(O)CHC(CF3)O* + F*", "rev-vdW-DF2": [-1.74, 0.4, 9.0, 9.8, 10.4], "r²SCAN+rVV10": [-1.78, 0.28, 10.4, 10.9, 11.3], "optB88-vdW": [-1.8, 0.46, 8.4, 9.3, 10.0], "RPBE": [-1.77, 0.38, 9.3, 10.0, 10.6], "bonds_at_the_saddle": "C–F 1.66 Å", "log10_prefactor": 13.3}, {"step": "hfac* → CF3C(O)CC(CF3)O* + H*", "rev-vdW-DF2": [0.95, 2.13, -8.1, -4.3, -1.7], "r²SCAN+rVV10": [0.96, 2.1, -7.8, -4.1, -1.5], "optB88-vdW": [0.93, 2.2, -8.9, -5.0, -2.3], "RPBE": [0.8, 2.04, -7.2, -3.6, -1.1], "bonds_at_the_saddle": "C–H 1.75 Å", "log10_prefactor": 14.4}], "CH3*": [{"step": "CH3* → CH2* + H*", "values": "as above"}, {"step": "CH3* → CH3(g)", "rev-vdW-DF2": [2.27, 2.27, -7.6, -3.6, -0.8], "r²SCAN+rVV10": [2.11, 2.11, -5.8, -2.1, 0.4], "optB88-vdW": [2.3, 2.3, -7.8, -3.8, -1.0], "RPBE": [1.95, 1.95, -4.1, -0.8, 1.6], "log10_prefactor": 16.4}]}, "the_precursor_alone": {"about": "One dose and purge of the precursor on the clean face at 400 °C, in rev-vdW-DF2's simulation.", "gases_given_off_less_taken_up_per_nm2": {"Cu(hfac)2(g)": -1.6, "CF2CCHCCF(g)": 0.08, "H2(g)": 0.0071}, "left_on_each_nm2": {"F*": 7.8, "O*": 2.7, "Al(hfac)*": 2.0, "Al*": 1.6, "CCCHCC*": 1.2, "Cu*": 0.079}, "one_of_its_routes": "3 CuAl2(s) + Cu(hfac)2(g) → 4 CuAl(s) + 2 Al(hfac)*", "steps": [{"step": "Cu(hfac)2(g) → Cu(hfac)2*", "values": "as above"}, {"step": "Cu(hfac)2* → Cu(hfac)* + hfac*, with no saddle by assumption", "values": "as above"}, {"step": "Cu(hfac)* → Cu* + hfac*", "values": "as above"}, {"step": "Cu* → Cu(s)", "values": "as above"}, {"step": "CuAl2(s) → CuAl(s) + Al*", "times": "3", "reaction_energy_eV": {"rev-vdW-DF2": 0.12, "r²SCAN+rVV10": 0.16, "optB88-vdW": 0.06, "RPBE": 0.08}}, {"step": "Al* + hfac* → Al(hfac)*", "times": "2", "values": "as above"}, {"step": "Cu(s) + Al* → CuAl(s)", "reaction_energy_eV": {"rev-vdW-DF2": -0.51, "r²SCAN+rVV10": -0.64, "optB88-vdW": -0.46, "RPBE": -0.46}}]}, "by_thermodynamics": {"about": "Each reactant's most favourable overall reaction by itself or with the film, whatever its rate, among the calculated solids and this network's gases, by rev-vdW-DF2's free energy at 300 °C.", "Cu(hfac)2": {"reaction": "21 CuAl2(s) + Cu(hfac)2(g) → 4/3 Al2O3(s) + 10/3 Al4C3(s) + 4 AlF3(s) + 22 CuAl(s) + H2(g)", "electronic energy, and free energy at 200, 300 and 400 °C with each gas at 1 bar, in eV": {"rev-vdW-DF2": [-52.07, -50.04, -49.5, -48.96], "r²SCAN+rVV10": [-57.48, -55.45, -54.91, -54.37], "optB88-vdW": [-56.62, -54.59, -54.05, -53.5], "RPBE": [-42.8, -40.77, -40.23, -39.68]}, "agreement": "The functionals agree on the sign at 300 °C, where they differ by up to 14.68 eV, or 30% of its mean size."}, "Al(CH3)3": {"reaction": "3 CuAl2(s) + Al(CH3)3(g) → Al4C3(s) + 3 CuAl(s) + 9/2 H2(g)", "electronic energy, and free energy at 200, 300 and 400 °C with each gas at 1 bar, in eV": {"rev-vdW-DF2": [-0.13, -2.18, -2.44, -2.7], "r²SCAN+rVV10": [-0.29, -2.34, -2.6, -2.87], "optB88-vdW": [-0.52, -2.57, -2.83, -3.1], "RPBE": [1.31, -0.74, -1.0, -1.27]}, "agreement": "The functionals agree on the sign at 300 °C, where they differ by up to 1.83 eV, or 83% of its mean size."}}, "decomposition_in_the_gas": {"method": "Single points in Gaussian bases in our DFT code, on PBE0-D3(BJ) structures, for the single steps that a search with the learned potential OrbMol-v2 found likeliest. Saddles have transition-state theory's rates, and bonds that break without one a ceiling, from rejoining at every collision. The rates are for 10 Pa of the vapour in 100 Pa of N2, and are forward ones alone, so less is lost where the products rejoin. Surfaces, chains and routes of several steps aren't counted, and can be far faster. Against 5 measured rates of silanes' and aluminium alkyls' eliminations at high pressure, the rates were off by a mean factor of 18.1 in ωB97M-V, 19.8 in PBE0-D3(BJ) and 86.0 in r²SCAN-D4. As free-energy barriers, in ωB97M-V, 8 differences between them of over 0.2 eV (0.68 on average) were 29% off, and 100% had the right sign. So ωB97M-V missed our pass mark (tenfold, with differences under 50% off and 85% right in sign). No transition metal's rate was checked, nor the slowing at low pressure. These rates aren't in the simulation.", "Cu(hfac)2": {"fastest_at_400_°C": "Cu(hfac)2 → Cu(hfac) + hfac", "log10 of a ceiling on the calculated channels' forward rate per second at 200, 300 and 400 °C": {"ωB97M-V": [-12.0, -6.1, -2.0], "PBE0-D3(BJ)": [-12.3, -6.5, -2.4], "r²SCAN-D4": [-9.9, -5.6, -2.3], "ωB97M(2)": [-8.6, -3.4, 0.3]}}, "Al(CH3)3": {"fastest_at_400_°C": "Al(CH3)3 → Al(CH3)2 + CH3", "log10 of a ceiling on the calculated channels' forward rate per second at 200, 300 and 400 °C": {"ωB97M-V": [-21.6, -14.8, -9.9], "PBE0-D3(BJ)": [-18.9, -12.6, -8.1], "r²SCAN-D4": [-17.6, -11.4, -7.1], "ωB97M(2)": [-21.1, -14.3, -9.6], "CCSD(T)": [-20.3, -13.7, -9.0]}}}}, "simulated_growth": {"about": "Simulated every 25 °C. Growth is the metal's atoms a nm² in the last cycle, and counts from 0.15. It's unlimited, as in chemical vapour deposition, if it's over 30 or if a dose of the precursor by itself still deposits over a quarter as much after 200 to 1,900 s of it, on the shared steps, which lack any traps or routes that this cycle's add. That deposit may then still be changing, by tenfold or more. What one reactant deposits otherwise is named at about that share, and etching is a net loss of the metal. Such rates assume an endless supply of gas. Self-limited growth needn't be saturated, since the cycle may clear the residues that stop a reactant by itself. A window is where growth is self-limited, the metal's share of the deposit is within 9 at.% of the film's, the precursor doesn't go on depositing with its residues, and no foreign solid is named. One is named only if it's favoured at the end of every dose (in unlimited growth, of the precursor's), among the elements and the incomplete set of compounds, nearly all binary, that were calculated. The face also has to hold over one atom a nm² of each of its foreign elements, even if only in whole ligands, so a solid may be favoured within a window too. Of several, the one that gains most for each of its atoms is named, though another may be more stable. Where the cycles swing, and no solid passes that test in all of them, one that passes it in over half of them is named. All four functionals put every checked deposition from a halide, a carbonyl or RuO4 too far uphill, by about half of its enthalpy's mean size, so a lack of growth, or etching, may be false even where they agree.", "doubt": "As the precursor lands, a ligand already lets go of much of its hold on the metal, so its binding includes that, and its first barriers aren't those of the whole molecule. Whether a search finds such a form is partly chance, and can make similar precursors' binding differ by over 2 eV. The precursor's carbon has no sink in the model's main runs, so any that stays shuts the face, and limits the growth by assumption. A lack of deposition by the precursor alone, or a window's upper end, is therefore no sign that it's stable. In the other limit, if its carbon can also become graphite with no barrier, which may be too easy, the precursor alone still stops up to 650 °C in rev-vdW-DF2. Other residues, or fragments that don't reach bare C, can still shut the face, so that is no sign of stability either. Near or below the simulated amounts of F*, DFT's layers rebuild the face or react, so their saturation is unsure, and a real face may go on reacting.", "rev-vdW-DF2": {"outcomes": {"50 to 175 °C": "no growth of CuAl2, with solid Al2O3 favoured", "200 to 300 °C": "no growth of CuAl2, with solid C favoured", "325 to 375 °C": "no growth of CuAl2, with solid C favoured; the co-reactant by itself, from the clean face, goes on depositing its own metal", "400 °C": "the cycles deposit an excess of the co-reactant's metal, with solid C favoured; the co-reactant by itself, from the clean face, goes on depositing its own metal", "425 to 450 °C": "growth, off the film's composition, with solid C favoured; the co-reactant by itself, from the clean face, goes on depositing its own metal", "475 to 550 °C": "the cycles deposit an excess of the co-reactant's metal, off the film's composition, with solid C favoured; the co-reactant by itself, from the clean face, goes on depositing its own metal", "575 to 650 °C": "the cycles deposit an excess of the co-reactant's metal, with solid C favoured; the co-reactant by itself, from the clean face, goes on depositing its own metal"}, "°C": [100, 150, 200, 250, 300, 350, 400], "Cu in a cycle": [0, 0, 0, 0, 0, 0, 0.08], "Al in a cycle": [0, 0, 0, 0, 0, 0, 3.5], "Cu from the precursor alone, with no sink for its carbon": [0, 0, 0, 0, 0, 0, 0], "Cu from the precursor alone, if its residues can form solids, and its carbon graphite, with no barrier": [0, 0, 0, 0, 0, 0, 0], "atoms from Al(CH3)3 alone, in one dose after a long exposure of the clean face": [0, 0, 0, 0, 0.099, 1.2, 11], "still_changing_in_the_last_cycle": "375 to 400 and 550 to 650 °C", "where_the_layer_swings_from_cycle_to_cycle_so_that_the_last_ones'_mean_is_given": "500 to 525 °C", "C left in broken ligands by its first dose": [7.4, 5.6, 5.5, 5.5, 5.6, 5.9, 6.3], "at_375_°C_where_the_cycles_give_no_growth": {"left_on_each_nm2": {"F*": 7.6, "O*": 2.8, "Al*": 2.1, "Al(hfac)*": 1.7}, "most_limiting_step": "CHC* + H* → C2H2*, in the dose and purge of Al(CH3)3. Its barrier on the bare face is 0.68 eV. Made ten times faster both ways, it raises the growth a few cycles later from 0.0015 to 0.0068, the most of 3 tried that pile up no residue. Over the last 20 of 200 more cycles the mean growth is 0.039 with that haste, and 0.00038 without."}}, "r²SCAN+rVV10": {"outcomes": {"50 to 250 °C": "no growth of CuAl2, with solid Al2O3 favoured", "275 to 400 °C": "no growth of CuAl2, with solid C favoured; the co-reactant by itself, from the clean face, goes on depositing its own metal", "425 to 500 °C": "the cycles deposit an excess of the co-reactant's metal, with solid C favoured", "525 to 575 °C": "the cycles deposit an excess of the co-reactant's metal, off the film's composition, with solid C favoured", "600 to 650 °C": "the cycles deposit an excess of the co-reactant's metal, with solid C favoured; the co-reactant by itself, from the clean face, goes on depositing its own metal"}, "°C": [100, 150, 200, 250, 300, 350, 400], "Cu in a cycle": [0, 0, 0, 0, 0, 0, 0], "Al in a cycle": [0, 0, 0, 0, 0, 0, 0], "Cu from the precursor alone, with no sink for its carbon": [0, 0, 0, 0, 0, 0, 0], "Cu from the precursor alone, if its residues can form solids, and its carbon graphite, with no barrier": [0, 0, 0, 0, 0, 0, 0], "atoms from Al(CH3)3 alone, in one dose after a long exposure of the clean face": [0, 0.0055, 0, 0.042, 0.78, 8.7, 1.1], "still_changing_in_the_last_cycle": "425 to 450 and 500 to 650 °C", "C left in broken ligands by its first dose": [5.6, 5.3, 5.5, 5.6, 5.8, 6.2, 6.4], "at_400_°C_where_the_cycles_give_no_growth": {"left_on_each_nm2": {"F*": 7.7, "O*": 2.6, "Al(hfac)*": 1.9, "Al*": 1.9}, "most_limiting_step": "None was confirmed. Making Al(hfac)(CH3)* + CH3* → Al(hfac)(CH3)2* ten times faster both ways raises the growth a few cycles later from 1.1e-07 to 2.2e-07, the most of 27 tried that pile up no residue, but that gain fades. Over the last 20 of 200 more cycles the mean growth is about 0 with that haste, and 5.7e-07 without. No other step was followed so long."}}, "optB88-vdW": {"outcomes": {"50 to 200 °C": "no growth of CuAl2, with solid Al2O3 favoured", "225 to 300 °C": "no growth of CuAl2, with solid C favoured", "325 to 400 °C": "no growth of CuAl2, with solid C favoured; the co-reactant by itself, from the clean face, goes on depositing its own metal", "425 to 475 °C": "the cycles deposit an excess of the co-reactant's metal, with solid C favoured; the co-reactant by itself, from the clean face, goes on depositing its own metal", "500 °C": "growth, off the film's composition, with solid C favoured; the co-reactant by itself, from the clean face, goes on depositing its own metal", "525 to 650 °C": "the cycles deposit an excess of the co-reactant's metal, off the film's composition, with solid C favoured; the co-reactant by itself, from the clean face, goes on depositing its own metal"}, "°C": [100, 150, 200, 250, 300, 350, 400], "Cu in a cycle": [0, 0, 0, 0, 0, 0, 0.0093], "Al in a cycle": [0, 0, 0, 0, 0, 0, 0.06], "Cu from the precursor alone, with no sink for its carbon": [0, 0, 0, 0, 0, 0, 0], "Cu from the precursor alone, if its residues can form solids, and its carbon graphite, with no barrier": [0, 0, 0, 0, 0, 0, 0], "atoms from Al(CH3)3 alone, in one dose after a long exposure of the clean face": [0, 0, 0, 0, 0.046, 0.65, 6.0], "still_changing_in_the_last_cycle": "400 to 475 °C", "where_the_layer_swings_from_cycle_to_cycle_so_that_the_last_ones'_mean_is_given": "575 to 650 °C", "C left in broken ligands by its first dose": [6.2, 5.4, 5.5, 5.6, 5.8, 6.2, 6.4], "at_400_°C_where_the_cycles_give_no_growth": {"left_on_each_nm2": {"F*": 7.8, "Al*": 3.4, "O*": 2.6, "Al(hfac)(CH3)*": 1.6}}}, "RPBE": {"outcomes": {"50 to 250 °C": "no growth of CuAl2, with solid Al2O3 favoured", "275 °C": "no growth of CuAl2, with solid C favoured", "300 to 600 °C": "no growth of CuAl2, with solid C favoured; the co-reactant by itself, from the clean face, goes on depositing its own metal", "625 to 650 °C": "the cycles deposit an excess of the co-reactant's metal, with solid C favoured; the co-reactant by itself, from the clean face, goes on depositing its own metal"}, "°C": [100, 150, 200, 250, 300, 350, 400], "Cu in a cycle": [0, 0, 0, 0, 0, 0, 0], "Al in a cycle": [0, 0, 0, 0, 0, 0.02, 0.021], "Cu from the precursor alone, with no sink for its carbon": [0, 0, 0, 0, 0, 0, 0], "Cu from the precursor alone, if its residues can form solids, and its carbon graphite, with no barrier": [0, 0, 0, 0, 0, 0, 0], "atoms from Al(CH3)3 alone, in one dose after a long exposure of the clean face": [0, 0, 0, 0, 0.26, 1.6, 2.2], "still_changing_in_the_last_cycle": "450 to 500 °C", "C left in broken ligands by its first dose": [7.3, 5.4, 4.9, 4.9, 5.0, 5.4, 5.8], "at_400_°C_where_the_cycles_give_no_growth": {"left_on_each_nm2": {"F*": 6.5, "Al*": 5.5, "O*": 2.4, "CCCCC*": 1.2}, "most_limiting_step": "None was confirmed. Making Al(CH3)3* → Al(CH3)2* + CH3* ten times faster both ways raises the growth a few cycles later from 0.00033 to 0.0061, the most of 3 tried that pile up no residue, but that gain fades. Over the last 20 of 200 more cycles the mean growth is 7.8e-05 with that haste, and 0.0003 without. No other step was followed so long."}}, "rev-vdW-DF2, if every adsorbate crowds every other": {"50 to 225 °C": "no growth of CuAl2, with solid Al2O3 favoured", "250 to 300 °C": "no growth of CuAl2, with solid C favoured", "325 to 650 °C": "no growth of CuAl2, with solid C favoured; the co-reactant by itself, from the clean face, goes on depositing its own metal"}}, "one_simulated_cycle": {"about": "Cycle 100 of rev-vdW-DF2's simulation at 400 °C, on each nm². Only the largest amounts are given.", "doses": [{"dose": "Cu(hfac)2", "gases_given_off_less_taken_up": {"Cu(hfac)2(g)": -0.08}, "left_after_its_purge": {"Al*": 11, "F*": 7.4, "O*": 2.7, "CCCCC*": 1.2, "Al(hfac)(CH3)*": 0.23, "Al(hfac)*": 0.16}, "change_in_solids": {"Al(s)": -0.29, "CuAl2(s)": 0.059}}, {"dose": "Al(CH3)3", "gases_given_off_less_taken_up": {"CH3(g)": 11, "Al(CH3)3(g)": -3.7, "Al(hfac)(CH3)2(g)": 0.16}, "left_after_its_purge": {"Al*": 11, "F*": 7.4, "O*": 2.7, "CCCCC*": 1.2, "Al(hfac)(CH3)*": 0.23}, "change_in_solids": {"Al(s)": 3.7}}]}, "simulated_window_up_to_400_°C": {"rev-vdW-DF2": "none", "r²SCAN+rVV10": "none", "optB88-vdW": "none", "RPBE": "none", "agreement": "No functional has one.", "rev-vdW-DF2, if every adsorbate crowds every other": "none"}}